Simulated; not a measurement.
{"formula": "Y3CoBi", "space_group": "P2_1/m", "property": "relaxed structure and formation energy", "method": {"name": "r²SCAN+rVV10", "program": "our DFT code", "known_error": "On compounds with a large volume per atom in our tests, it missed measured formation enthalpies by 0.06 eV per atom and volumes by 1.7% on average. Its competing phases and elements may have used any of our builds. Put on one zero, their energies agreed within 0.13 meV per atom in nine of ten, but about one magnetic run in fifty ended in another state."}, "notes": ["A learned potential took the relaxation's first steps, and DFT finished it. No distortion of lower symmetry was looked for, except any that an order of spins or orbitals brings, so the crystal may be unstable against one.", "The hull is built from a list of measured and predicted phases of these elements, in the same method. Most of those were relaxed by a learned potential and then loosely by DFT, which in a few left the potential's cell as it was.", "In our tests the cohesive energies of 22 transition metals missed by 0.4 eV per atom on average, and a compound carries its elements' errors in proportion.", "Without spin–orbit coupling, which lowers free atoms of Tl, Pb, Bi and Po, the cohesive energy is too high.", "The states at the Fermi level are averaged over about 0.1 eV.", "A label such as Y1 counts that element's sites, in the structure's order.", "Our list of phases has no other structure of this formula, so none was compared.", "r²SCAN puts the magnetic metals Cr, Fe and Co too low in energy beside many of their compounds, so one that has been made can seem unstable, most of all where that element is among its competing phases. In our tests, the formation energies of CoSb, Co₂P, Zr₂Co, HfCo₂, FeGe, FeSi and Cr₃Si lay about 0.1 to 0.2 eV per atom above measured ones, but those of Pt's alloys with Cr or Fe (CrPt₃, FePt, FePt₃ and Fe₃Pt) lay about as far below.", "r²SCAN+rVV10 can give a metal moments that are too large, or that the real one lacks, and can choose the wrong order."], "structure": {"cell": {"a": 8.201, "b": 4.227, "c": 8.342, "beta": 116.55}, "sites": [["Y", "2e", 0.0495, 0.25, 0.2182], ["Y", "2e", 0.3175, 0.25, 0.8961], ["Y", "2e", 0.6636, 0.25, 0.4214], ["Co", "2e", 0.0436, 0.25, 0.5534], ["Bi", "2e", 0.6676, 0.25, 0.8099]], "relaxed_in": "r²SCAN+rVV10", "before_relaxation": {"source": "a calculated one from the Alexandria database", "space_group": "P2_1/m", "cell": {"a": 8.075, "b": 4.287, "c": 8.414, "beta": 114.75}, "sites": [["Y", "2e", 0.0407, 0.25, 0.241], ["Y", "2e", 0.3257, 0.25, 0.91], ["Y", "2e", 0.6758, 0.25, 0.4109], ["Co", "2e", 0.0611, 0.25, 0.5779], ["Bi", "2e", 0.6732, 0.25, 0.8008]]}}, "values": {"formation_energy_eV_per_atom": -0.5, "energy_above_hull_meV_per_atom": 37, "cohesive_energy_eV_per_atom": 4.61, "band_gap_eV": 0.0, "states_at_fermi_level_per_eV_per_atom": 0.72, "unenhanced_sommerfeld_coefficient_mJ_per_K2_per_mol_of_atoms": 1.69, "density_g_per_cm3": 6.86, "volume_Å3_per_atom": 25.87, "magnetic_order": "ferromagnetic", "kind_of_order_is_decided_in_this_method": true, "net_moment_μB_per_formula_unit": 2.23, "formation_energy_with_spin_orbit_eV_per_atom": -0.486, "band_gap_with_spin_orbit_eV": 0.0, "states_at_fermi_level_with_spin_orbit_per_eV_per_atom": 0.73, "dimensions_of_bonding": 3, "is_polar": false, "nearest_neighbours_Å": {"Co–Co": 2.28, "Y–Co": 2.73, "Y–Bi": 3.2}, "neighbours": {"Y1": "3 Co (1 at 2.82 and 2 at 3.16 Å), 3 Bi (2 at 3.22 and 1 at 3.45 Å) and 4 Y (2 at 3.45 and 2 at 3.57 Å)", "Y2": "1 Co at 2.73 Å, 3 Bi (2 at 3.20 and 1 at 3.26 Å) and 6 Y (2 at 3.43 and 4 at 3.45 Å)", "Y3": "3 Co (1 at 2.80 and 2 at 3.13 Å), 3 Bi (1 at 3.23 and 2 at 3.30 Å) and 4 Y (2 at 3.45 and 2 at 3.57 Å)", "Co": "2 Co at 2.28 Å (136° apart) and 7 Y at 2.73 to 3.16 Å", "Bi": "9 Y at 3.20 to 3.45 Å"}, "lowest_mixture_of_other_formulas": [{"formula": "Y5CoBi2", "space_group": "Pnma", "share_of_atoms": 0.768, "formation_energy_eV_per_atom": -0.644, "structure_is_by_analogy": true}, {"formula": "Y12Co5Bi", "space_group": "Immm", "share_of_atoms": 0.144, "formation_energy_eV_per_atom": -0.208, "structure_is_from": "the Materials Project"}, {"formula": "Y3Co8", "space_group": "Im-3m", "share_of_atoms": 0.088, "formation_energy_eV_per_atom": -0.135, "structure_is_by_analogy": true}], "energy_above_that_mixture_meV_per_atom": 37}, "notes_on_the_results": {"notes": ["The values with spin–orbit coupling rest on a further run, with no atom moved and the spins started along c. All the others leave it out. In our tests on six compounds, our DFT code and VASP differed by 0.01 eV per atom on average in the coupling's effect on the formation energy. The coupling's change in the states at the Fermi level is only rough, above all near a band's edge, since its tetrahedra aren't corrected for the bands' curvature.", "The formation energy is relative to hcp Y (ferromagnetic in r²SCAN+rVV10, unlike the real metal; the moments lower that metal by about 40 meV per Y atom), ferromagnetic fcc Co (lower in r²SCAN+rVV10 than its usual form) and rhombohedral Bi."]}, "run_times": {"relaxation_and_ground_state": ["The learned potential PET-OMat, first guess at the structure, which DFT may not use (10 atoms): 7 s on 4 vCPUs (Intel Xeon).", "Our DFT code, r²SCAN+rVV10 single point, 2 runs (10 atoms): 14 s (140 k-points, light settings) and 29 s (40 k-points, spin-polarised) on 4 vCPUs (AMD EPYC).", "Our DFT code, r²SCAN+rVV10 single point, 12 runs (spin-polarised): from 13 s (10 atoms, 140 k-points, light settings) to 95 s (20 atoms, 180 k-points) on 16 vCPUs (AMD EPYC), summing to 9.3 min.", "Our DFT code, r²SCAN+rVV10 relaxation, 4 runs (spin-polarised): from 54 s (10 atoms, 144 k-points, 8 steps) to 1.8 min (10 atoms, 360 k-points, 6 steps) on 16 vCPUs (AMD EPYC), summing to 5.5 min.", "Our DFT code, r²SCAN+rVV10 single point, 4 runs (spin-polarised, light settings): from 53 s (20 atoms, 72 k-points) to 2.4 min (10 atoms, 140 k-points) on 16 vCPUs (AMD EPYC), summing to 5.3 min.", "Our DFT code, r²SCAN+rVV10 single point with band energies (10 atoms, 360 k-points, bands at 262 k-points, spin-polarised): 34 s on 16 vCPUs (AMD EPYC).", "Our DFT code, r²SCAN+rVV10 single point with density of states (10 atoms, 80 k-points, 640-point k-mesh for the density of states, spin-polarised): 22 s on 16 vCPUs (AMD EPYC).", "Our DFT code, r²SCAN+rVV10+SOC single point with density of states (10 atoms, 80 k-points, 640-point k-mesh for the density of states): 1.9 min on 16 vCPUs (AMD EPYC).", "Together these used 6.2 vCPU-hours."]}}